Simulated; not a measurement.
{"formula": "Y5Pd2Ga", "space_group": "I4/mcm", "property": "relaxed structure and formation energy", "method": {"name": "r²SCAN", "program": "dft", "known_error": "On alloys and other crystals with few anions or none in our tests, it missed measured formation enthalpies by 0.05 eV per atom and volumes by 1.5% on average. Its competing phases and elements may have used any of our builds. Put on one zero, their energies agreed within 0.13 meV per atom in nine of ten, but about one magnetic run in fifty ended in another state."}, "notes": ["A learned potential took the relaxation's first steps, and DFT finished it. No distortion of lower symmetry was looked for, except any that an order of spins or orbitals brings, so the crystal may be unstable against one.", "The hull is built from a list of measured and predicted phases of these elements, in the same method. Most of those were relaxed by a learned potential and then loosely by DFT, which in a few left the potential's cell as it was.", "In our tests the cohesive energies of 22 transition metals missed by 0.4 eV per atom on average, and a compound carries its elements' errors in proportion.", "The states at the Fermi level are averaged over about 0.1 eV.", "A label such as Y1 counts that element's sites, in the structure's order.", "The formation energy is relative to hcp Y (ferromagnetic in r²SCAN, unlike the real metal; the moments lower that metal by about 40 meV per Y atom), fcc Pd (ferromagnetic in r²SCAN, unlike the real metal; the moments lower that metal by about 10 meV per Pd atom) and α-Ga.", "Our list of phases has no other structure of this formula, so none was compared."], "caution": "Some of these results are doubtful; see the notes after them.", "structure": {"cell": {"a": 7.719, "c": 13.456}, "sites": [["Y", "4c", 0, 0, 0], ["Y", "16l", 0.1615, 0.6615, 0.1441], ["Pd", "8h", 0.3674, 0.8674, 0], ["Ga", "4a", 0, 0, 0.25]], "relaxed_in": "r²SCAN", "before_relaxation": {"source": "a calculated one from the Alexandria database", "space_group": "I4/mcm", "cell": {"a": 7.768, "c": 13.396}, "sites": [["Y", "4c", 0, 0, 0], ["Y", "16l", 0.1606, 0.6606, 0.1449], ["Pd", "8h", 0.367, 0.867, 0], ["Ga", "4a", 0, 0, 0.25]]}}, "values": {"formation_energy_eV_per_atom": -0.643, "energy_above_hull_meV_per_atom": 29, "cohesive_energy_eV_per_atom": 4.6, "band_gap_eV": 0.0, "states_at_fermi_level_per_eV_per_atom": 0.96, "unenhanced_sommerfeld_coefficient_mJ_per_K2_per_mol_of_atoms": 2.27, "density_g_per_cm3": 6.02, "volume_Å3_per_atom": 25.06, "magnetic_order": "ferromagnetic", "kind_of_order_is_decided_in_this_method": false, "net_moment_μB_per_formula_unit": 0.68, "dimensions_of_bonding": 3, "is_polar": false, "nearest_neighbours_Å": {"Pd–Pd": 2.89, "Y–Pd": 2.97, "Y–Ga": 3.23}, "neighbours": {"Y1": "4 Pd at 3.02 Å, 2 Ga at 3.36 Å and 8 Y at 3.48 Å", "Y2": "3 Pd (1 at 2.97 and 2 at 2.99 Å), 2 Ga at 3.23 Å and 7 Y at 3.44 to 3.88 Å", "Pd": "1 Pd at 2.89 Å and 8 Y (2 at 2.97, 4 at 2.99 and 2 at 3.02 Å)", "Ga": "10 Y (8 at 3.23 and 2 at 3.36 Å)"}, "lowest_mixture_of_other_formulas": [{"formula": "Y3Pd", "space_group": "Pnma", "share_of_atoms": 0.375, "formation_energy_eV_per_atom": -0.481, "structure_is_from": "the Materials Project"}, {"formula": "Y3Ga2", "space_group": "I4/mcm", "share_of_atoms": 0.312, "formation_energy_eV_per_atom": -0.653, "structure_is_from": "the Materials Project"}, {"formula": "YPd", "space_group": "Cmcm", "share_of_atoms": 0.312, "formation_energy_eV_per_atom": -0.921, "structure_is_from": "the Materials Project"}], "energy_above_that_mixture_meV_per_atom": 29}, "notes_on_the_results": {"notes": ["The relaxed crystal is itself among the listed phases, one from Alexandria.", "The magnetic order is undecided, since a rougher run with opposed spins, which are slight within the atomic spheres, ended near or below parallel spins and wasn't followed up. DFT often gives a metal weak moments that the real one lacks, so this one's may not be real."]}, "run_times": {"relaxation_and_ground_state": ["The learned potential PET-MAD, first guess at the structure, which DFT may not use (16 atoms): 14 s on 4 vCPUs (AMD EPYC).", "r²SCAN single point, 3 runs (16 atoms): from 12 s (5×5×5 k-mesh, light settings) to 30 s (3×3×3 k-mesh, spin-polarised) on 4 vCPUs (AMD EPYC), summing to 66 s.", "r²SCAN single point, 8 runs (16 atoms, spin-polarised): from 12 s to 1.7 min (both of those: 5×5×5 k-mesh, light settings) on 16 vCPUs, summing to 4.7 min.", "r²SCAN relaxation, 3 runs (16 atoms): from 14 s (245 k-points, 4 steps) to 31 s (5×5×5 k-mesh, spin-polarised, 5 steps) on 16 vCPUs (AMD EPYC), summing to 74 s.", "r²SCAN single point with band energies (16 atoms, 245 k-points, bands at 70 k-points, spin-polarised): 54 s on 16 vCPUs (AMD EPYC).", "Together these used 1.9 vCPU-hours."]}}